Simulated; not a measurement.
{"formula": "Y2HfAu6", "space_group": "C2/m", "property": "relaxed structure and formation energy", "method": {"name": "r²SCAN", "program": "our DFT code", "known_error": "On alloys and other crystals with few anions or none in our tests, it missed measured formation enthalpies by 0.05 eV per atom and volumes by 1.5% on average. Its competing phases and elements may have used any of our builds. Put on one zero, their energies agreed within 0.13 meV per atom in nine of ten, but about one magnetic run in fifty ended in another state."}, "notes": ["A learned potential took the relaxation's first steps, and DFT finished it. No distortion of lower symmetry was looked for, except any that an order of spins or orbitals brings, so the crystal may be unstable against one.", "The values with spin–orbit coupling rest on a further run, with no atom moved. All the others leave it out. In our tests on six compounds, our DFT code and VASP differed by 0.01 eV per atom on average in the coupling's effect on the formation energy.", "The hull is built from a list of measured and predicted phases of these elements, in the same method. Most of those were relaxed by a learned potential and then loosely by DFT, which in a few left the potential's cell as it was.", "In our tests the cohesive energies of 22 transition metals missed by 0.4 eV per atom on average, and a compound carries its elements' errors in proportion.", "The states at the Fermi level are averaged over about 0.1 eV.", "A label such as Au1 counts that element's sites, in the structure's order.", "The formation energy is relative to hcp Y (ferromagnetic in r²SCAN, unlike the real metal; the moments lower that metal by about 40 meV per Y atom), hcp Hf and fcc Au.", "Our list of phases has no other structure of this formula, so none was compared."], "values": {"formation_energy_eV_per_atom": -0.723, "energy_above_hull_meV_per_atom": 88, "cohesive_energy_eV_per_atom": 4.63, "band_gap_eV": 0.0, "states_at_fermi_level_per_eV_per_atom": 0.37, "unenhanced_sommerfeld_coefficient_mJ_per_K2_per_mol_of_atoms": 0.88, "density_g_per_cm3": 13.97, "volume_Å3_per_atom": 20.31, "magnetic_order": "none", "formation_energy_with_spin_orbit_eV_per_atom": -0.739, "band_gap_with_spin_orbit_eV": 0.0, "states_at_fermi_level_with_spin_orbit_per_eV_per_atom": 0.38, "dimensions_of_bonding": 3, "is_polar": false, "nearest_neighbours_Å": {"Au–Au": 2.91, "Hf–Au": 2.93, "Y–Au": 2.95}, "neighbours": {"Y": "10 Au at 2.95 to 3.18 Å and 2 Hf at 3.70 Å", "Hf": "10 Au at 2.93 to 2.98 Å and 4 Y at 3.70 Å", "Au1": "5 Au at 2.93 to 3.01 Å, 3 Hf (1 at 2.94, 1 at 2.96 and 1 at 2.98 Å) and 2 Y at 3.05 Å", "Au2": "5 Au at 2.91 to 3.29 Å, 1 Hf at 2.93 Å and 4 Y (2 at 2.95, 1 at 3.00 and 1 at 3.18 Å)"}, "shortest_distances_of_other_pairs_Å": {"Y–Y": 3.72}, "lowest_mixture_of_other_formulas": [{"formula": "YAu2", "space_group": "I4/mmm", "share_of_atoms": 0.667, "formation_energy_eV_per_atom": -0.919, "structure_is_from": "the Materials Project"}, {"formula": "HfAu2", "space_group": "I4/mmm", "share_of_atoms": 0.333, "formation_energy_eV_per_atom": -0.596, "structure_is_from": "the Materials Project"}], "energy_above_that_mixture_meV_per_atom": 88}, "structure": {"cell": {"a": 5.148, "b": 16.05, "c": 5.12, "beta": 120.22}, "sites": [["Y", "4g", 0, 0.3337, 0], ["Hf", "2c", 0, 0, 0.5], ["Au", "4i", 0.3389, 0, 0.1686], ["Au", "8j", 0.1617, 0.1583, 0.335]], "relaxed_in": "r²SCAN", "before_relaxation": {"source": "a calculated one from the Alexandria database", "space_group": "C2/m", "cell": {"a": 5.19, "b": 16.088, "c": 5.169, "beta": 120.13}, "sites": [["Y", "4g", 0, 0.3337, 0], ["Hf", "2c", 0, 0, 0.5], ["Au", "4i", 0.339, 0, 0.1682], ["Au", "8j", 0.1619, 0.1588, 0.3355]]}}, "notes_on_the_results": {"notes": ["No lower state came from starting with parallel spins."]}, "run_times": {"relaxation_and_ground_state": ["The learned potential PET-MAD, first guess at the structure, which DFT may not use (9 atoms): 12 s on 4 vCPUs (AMD EPYC).", "Our DFT code, r²SCAN single point, 2 runs (9 atoms): 9 s (192 k-points, light settings) and 19 s (60 k-points, spin-polarised) on 4 vCPUs (AMD EPYC).", "Our DFT code, r²SCAN single point, 3 runs (9 atoms): from 12 s (192 k-points, spin-polarised, light settings) to 18 s (480 k-points) on 16 vCPUs (AMD EPYC), summing to 43 s.", "Our DFT code, r²SCAN relaxation (9 atoms, 224 k-points, 5 steps): 16 s on 16 vCPUs (AMD EPYC).", "Our DFT code, r²SCAN single point with band energies (9 atoms, 256 k-points, bands at 320 k-points): 18 s on 16 vCPUs (AMD EPYC).", "Our DFT code, r²SCAN single point with density of states (9 atoms, 96 k-points, 768-point k-mesh for the density of states): 14 s on 16 vCPUs (AMD EPYC).", "Our DFT code, r²SCAN+SOC single point with density of states (9 atoms, 96 k-points, 768-point k-mesh for the density of states): 40 s on 16 vCPUs (AMD EPYC).", "Together these used 38 vCPU-minutes."]}}